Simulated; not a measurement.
{"reaction": "[MoOF₃(HF)(H₂O)] + H⁺ + e⁻ ⇌ [MoF₄(H₂O)₂]", "what": "Reduction of Mo(V) with 4 × fluoride, at a net charge of 0, to Mo(IV), with a proton for each electron", "ligand": {"name": "fluoride", "as_a_neutral_molecule": "HF", "SMILES_without_its_movable_protons,_and_with_its_donors_numbered": "[F-:1]"}, "about": "An equilibrium in water at 25 °C and infinite dilution, of the sort that decides what wet etches, cleans and polishes dissolve and keep in solution. A complex here has one central atom, and is given in its lowest form found, with whatever number of bound waters that has. Ions and ligands are crossed to fill series, so many of these species would really precipitate, polymerise or react further, or form too slowly to be seen, and none of that is considered.", "series": ["Reduction of M(V) with 4 × fluoride, at a net charge of 0, to M(IV), with a proton for each electron", "Reduction of Mo(V) with 4 × L, at a net charge of 0, to Mo(IV), with a proton for each electron", "Reduction of Mo(V) with n × fluoride, at a net charge of 0, to Mo(IV), with a proton for each electron", "Reduction of Mo(V) with 4 × fluoride, at a net charge of q, to Mo(IV), with a proton for each electron"], "method": {"solvent": "There are two models of the water, both inside a continuum. The fuller one gives each solute 12 explicit outer waters, beyond any that are bound to its centre. The other has no outer waters. The continuum has no hydrogen bonds, and hydrates small or highly charged ions too weakly, so without outer waters a reaction that neutralises charge is often too favourable by many powers of ten.", "structures": "The learned potential OrbMol-v2, with a cheap continuum and corrections from DFT, searched the number of bound waters, the donors, the protons' places, the shape and the conformation. The lowest forms were then relaxed in B3LYP-D4 by PySCF, in C-PCM water with SMD's radii, with def2-SVP on H to F, def2-TZVP on heavier atoms (less the main groups' f functions), and diffuse functions on N, chalcogens and halogens. They were ranked by their free energy in ωB97M-V, the main method, less 8 kJ/mol for each bound water, which is our estimate of its gain from outer waters. The lowest was given outer waters, as were any close second and any likely form with one or two more bound waters, which may last only among outer ones. The lowest of those was then taken, by that method and the potential's vibrations, or by DFT's own where those were in doubt. It's used in every method. The model with no outer waters uses the form from which that cluster was begun, which needn't be its own lowest. Except under its clusters, a species is described below as it is with no outer waters.", "outer_waters": "The learned potential searched about 250 arrangements of the outer waters on that form, and B3LYP-D4 relaxed the whole of the likeliest cluster in which the solute keeps its protons and ligands. Its vibrations are from one-sided differences of DFT's forces, less the potential's estimate of their anharmonic error. A solute X has the chemical potential of X(H₂O)₁₂, less that of (H₂O)₁₂ at a twelfth of the liquid's concentration. One minimum so stands for the liquid's many arrangements. Bound waters may come off as it relaxes, which leaves more than 12 outer ones, and those further ones are subtracted at water's own chemical potential. The solute's conformation isn't searched again among the waters, so it may keep an inner hydrogen bond that they would really open. A free ligand, or an ion with only water's ligands, usually has the mean of two or three independent searches. Any CCSD(T) value with outer waters is ωB97M-V's, plus what CCSD(T) changes in the reaction without them, in which each proton is for this counted as H₃O⁺ less H₂O. There is none if a species has another form among the waters.", "free_energies": "All methods share the terms for nuclear motion: a rigid rotor with B3LYP-D4's unscaled harmonic vibrations, from differences of its forces, with Grimme's free-rotor entropy for modes under about 100 cm⁻¹. Small imaginary wavenumbers, which waters' nearly free turns often give, count as real. The terms include the spin's multiplicity and the symmetry number, which for a complex and its clusters is that of its donors on the nearest ideal polyhedron, halved if it's chiral and its ligand isn't. A linear complex has the whole molecule's, if that is larger. Other forms, conformers and orbital degeneracy aren't counted. Solutes are at 1 mol/L, and water is the pure liquid.", "stand_ins": "So it searched again, with a closed-shell element standing in for the centre, for the outer waters of [MoOF₃(HF)(H₂O)], and for the outer waters of [MoF₄(H₂O)₂]. DFT relaxed both results with the real element, and the second was taken if it was clearly lower or a new form.", "energies": "Final energies are single points by PySCF, in the def2-TZVPD basis with density fitting, in SMD's continuum of water at 25 °C, with SMD18's radii for Br and I and at least 2 Å for each metal. Elements past Kr have def2's scalar-relativistic core potentials, and there is no other relativity, no spin–orbit coupling and no counterpoise correction. The second continuum is C-PCM, with 1.2 times the van der Waals radii (1.32 Å for H, and at least 2.4 Å for metals) and no surface tensions. The values in a vacuum are on the same structures. There most ions with two or more negative charges don't bind their last electrons, which only the basis holds in. Open shells are unrestricted. Several fillings of the centre's open shell were tried where its levels lie close.", "water": "With outer waters, a water molecule's chemical potential is the step from (H₂O)₁₂ to (H₂O)₁₃, by the means of about 16 searches of each. Without them, it's that of one molecule in the continuum, at 55.34 mol/L.", "electrons": "The electron is at the standard hydrogen electrode, with H₂ gas at 1 bar calculated in the same method.", "properties": "Charges, spins and Wiberg's bond orders are of ωB97M-V's orbitals in SMD, in intrinsic atomic orbitals that are built on the free atoms' Hartree–Fock orbitals. The frontier levels are that calculation's too, where the lowest empty one is often a diffuse state, and the dipole is about the centre of mass.", "tests": "Of 464 species that were searched again with twice the starts, 13 came out over 14 kJ/mol lower with outer waters, which is 2.5 powers of ten in a constant, and 13 as much higher. The largest fall was 25 kJ/mol. Of 925 searches of outer waters on ions that had several, 1 ended over 25 kJ/mol above their middle one, or the lower of two. Such a stray is left out, but wouldn't be noticed in a complex with a ligand, which nearly always has only one. In 189 reactions with no outer waters, ωB97M-V/def2-QZVPPD was 2.9 kJ/mol from the main method on average (4.2% of their free energies' mean size). In 189 reactions with no outer waters, ωB97M-V by Psi4 was 0.9 kJ/mol from the main method on average (1.3% of their free energies' mean size).", "runs": "The runs below include those on rival forms, whose warnings needn't apply to the forms that are used."}, "doubts": ["Some of these results are doubtful; see the notes after them."], "no_value_with_outer_waters": "No cluster of [MoOF₃(HF)(H₂O)] lasted in DFT: in 5 attempts, a hydroxide or hydronium ion split off.", "results": [{"model": "with no outer waters", "equation": "[MoOF₃(HF)(H₂O)] + H⁺ + e⁻ ⇌ [MoF₄(H₂O)₂]", "known_error": "Against 76 potentials that were measured, or follow from measured constants, ωB97M-V's values with no outer waters were 0.47 V off on average (83% of their mean size), with a mean error of +0.43. The other methods' average misses were: PBE0-D3(BJ) 0.36, r²SCAN-D4 0.27, LC-ωPBE-D3(BJ) 0.44, CCSD(T) 0.29 (on 12). Between like-charged cases that differ only in the ion or the ligand, the 104 changes were off by 29% of their measured mean size, and 99% of the 83 of 0.2 V or more had the right sign. Within one oxidation state, the 46 changes were off by 18% of their measured mean size, and 100% of the 35 of 0.2 V or more had the right sign. The check of ωB97M-V, whose marks were 0.3 V, 50% and 85%, was missed. For the 4 with this case's charges, the mean error was +0.25. Too few have this ion or this ligand to give an error for those.", "standard potential against the hydrogen electrode, in V": {"ωB97M-V": 0.38, "PBE0-D3(BJ)": 0.26, "r²SCAN-D4": 0.02, "LC-ωPBE-D3(BJ)": 0.49}, "agreement": "The 4 methods agree in sign, and span 0.47, or 124% of ωB97M-V's value. They share the structures and the model of the water, whose errors aren't in that spread.", "in_another_continuum": {"ωB97M-V in C-PCM": 0.35}}], "change_per_unit_of_pH_V": -0.059, "free_energy's_parts_kJ_per_mol, with H₂ as the reductant": {"ωB97M-V energy in a vacuum": -57.9, "ωB97M-V SMD solvation": -21.3, "B3LYP-D4 nuclear motion, with spin and symmetry": 42.6, "total with no outer waters": -36.6}, "species": [{"species": "[MoOF₃(HF)(H₂O)]", "spin": "doublet", "spins_tried": ["doublet"], "ωB97M-V_⟨S²⟩": 0.755, "coordination_number": 6, "shape": "distorted octahedral", "opposite_each_other": ["F and H₂O", "HF and O"], "bonds_to_the_centre": [{"donor": "F", "B3LYP-D4_lengths_Å": [1.915, 1.921, 1.924], "ωB97M-V_bond_orders": [0.62, 0.6, 0.6]}, {"donor": "HF", "B3LYP-D4_lengths_Å": [2.648], "ωB97M-V_bond_orders": [0.07]}, {"donor": "O", "B3LYP-D4_lengths_Å": [1.659], "ωB97M-V_bond_orders": [2.0]}, {"donor": "H₂O", "B3LYP-D4_lengths_Å": [2.106], "ωB97M-V_bond_orders": [0.36]}], "ωB97M-V_charges_e": {"Mo": 1.94, "F, on average": -0.58, "HF": 0.04, "H₂O": 0.24, "O": -0.49}, "ωB97M-V_spin_on_the_centre": 0.94, "most_positive_proton": {"on": "F", "ωB97M-V_charge_e": 0.516, "B3LYP-D4_bond_length_Å": 0.94}, "ωB97M-V_levels_eV": {"highest filled": -9.371, "lowest empty": -0.201}, "ωB97M-V_dipole_D": 10.29, "ωB97M-V_SMD_solvation_energy_kJ_per_mol": -115.2, "B3LYP-D4_zero_point_energy_kJ_per_mol": 117.5, "symmetry_number": 1, "searched": {"relaxations by the learned potential": 176, "constitutions ranked by DFT": 7, "forms that DFT began to relax": 9}, "B3LYP-D4_harmonic_wavenumbers_cm⁻¹": "84 105 110 118 130 176 188 212 216 242 260 264 275 430 438 553 580 602 694 1045 1574 3703 3780 3858", "B3LYP-D4_atoms_Å": "Mo 0.000 0.000 0.000; F -0.300 1.656 -0.913; F 1.424 0.872 0.949; F -1.902 -0.288 -0.060; F -1.079 1.520 1.880; O -0.062 -1.289 1.664; O 0.690 -0.974 -1.151; H -2.016 1.477 1.931; H 0.547 -1.190 2.418; H -0.895 -1.675 1.991"}, {"species": "[MoF₄(H₂O)₂]", "spin": "triplet", "spins_tried": ["triplet", "singlet"], "ωB97M-V_⟨S²⟩": 2.006, "coordination_number": 6, "shape": "octahedral", "opposite_each_other": ["F and F", "F and F", "H₂O and H₂O"], "bonds_to_the_centre": [{"donor": "F", "B3LYP-D4_lengths_Å": [1.926, 1.926, 1.928, 1.928], "ωB97M-V_bond_orders": [0.64, 0.64, 0.64, 0.63]}, {"donor": "H₂O", "B3LYP-D4_lengths_Å": [2.146, 2.147], "ωB97M-V_bond_orders": [0.35, 0.35]}], "ωB97M-V_charges_e": {"Mo": 1.9, "F, on average": -0.58, "H₂O, on average": 0.22}, "ωB97M-V_spin_on_the_centre": 1.8, "most_positive_proton": {"on": "O", "ωB97M-V_charge_e": 0.451, "B3LYP-D4_bond_length_Å": 0.974}, "ωB97M-V_levels_eV": {"highest filled": -9.219, "lowest empty": -0.665}, "ωB97M-V_dipole_D": 2.34, "ωB97M-V_SMD_solvation_energy_kJ_per_mol": -136.5, "B3LYP-D4_zero_point_energy_kJ_per_mol": 152.8, "symmetry_number": 8, "searched": {"relaxations by the learned potential": 352, "constitutions ranked by DFT": 14, "forms that DFT began to relax": 18}, "other_forms": [{"form": "[MoF₄(H₂O)₃]", "spin": "triplet", "shape": "capped octahedral", "donors": {"F": 4, "H₂O": 3}, "free_energy_above_it_with_no_outer_waters_kJ_per_mol": {"ωB97M-V": 19.7, "PBE0-D3(BJ)": 25.8, "r²SCAN-D4": 14.6, "LC-ωPBE-D3(BJ)": 30.9}}, {"form": "[MoF₄(H₂O)₂]", "spin": "singlet", "shape": "octahedral", "donors": {"F": 4, "H₂O": 2}, "free_energy_above_it_with_no_outer_waters_kJ_per_mol": {"ωB97M-V": 67.1, "PBE0-D3(BJ)": 85.0, "r²SCAN-D4": 96.0, "LC-ωPBE-D3(BJ)": 85.1}}], "B3LYP-D4_harmonic_wavenumbers_cm⁻¹": "144i 113 132 140 154 162 170 176 183 229 252 396 405 508 509 521 551 553 602 727 748 1597 1601 3705 3708 3776 3777", "B3LYP-D4_atoms_Å": "Mo 0.000 0.000 0.000; F -0.691 0.737 -1.643; F 1.798 0.230 -0.653; F -1.804 -0.212 0.646; F 0.684 -0.748 1.638; O -0.100 -1.994 -0.790; O 0.135 1.963 0.856; H 0.745 -2.456 -0.935; H -0.626 -2.125 -1.599; H -0.605 2.257 1.417; H 0.321 2.697 0.242", "forms_compared_with_outer_waters": {"about": "Each is from its own search, and as DFT left it. Their free energies are by ωB97M-V and the learned potential's vibrations, and are unsure by about 10 kJ/mol. ", "forms": [{"form": "[MoF₄(H₂O)₂]", "spin": "triplet", "shape": "octahedral", "donors": {"F": 4, "H₂O": 2}, "free_energy_kJ_per_mol": 0}, {"form": "[MoF₄(H₂O)₃]", "spin": "triplet", "shape": "capped octahedral", "donors": {"F": 4, "H₂O": 3}, "free_energy_kJ_per_mol": 6}]}, "its_clusters_with_outer_waters": [{"hydrogen_bonds_given_to_the_outer_waters": 4, "hydrogen_bonds_taken_from_them": 4, "ωB97M-V_charge_on_them_e": 0.26, "B3LYP-D4_bonds_to_the_centre_Å": {"F": [1.915, 1.938, 1.944, 1.961], "H₂O": [2.106, 2.107]}, "ωB97M-V_chemical_potential_less_that_with_no_outer_waters_kJ_per_mol": -34.5}], "the_first_cluster's_B3LYP-D4_atoms_Å": "Mo 0.000 0.000 0.000; F -0.586 1.011 -1.517; F 1.820 0.707 -0.178; F -1.748 -0.795 0.262; F 0.629 -1.005 1.541; O 0.549 -1.584 -1.276; O -0.576 1.605 1.237; H 1.124 -2.301 -0.873; H -0.190 -2.044 -1.791; H -0.467 1.536 2.234; H -0.331 2.542 0.953; O -1.843 -3.376 1.266; H -1.787 -2.477 0.884; H -2.337 -3.252 2.114; O 2.089 -3.397 -0.121; H 1.594 -3.780 0.650; H 2.360 -4.149 -0.669; O -0.304 1.423 3.865; H -1.026 1.878 4.325; H -0.415 0.467 4.083; O 0.610 -4.304 1.975; H -0.295 -3.974 1.723; H 0.541 -5.271 1.958; O -0.594 -1.309 3.958; H -0.268 -1.257 3.036; H -0.001 -1.990 4.359; O 1.089 -3.399 4.567; H 0.749 -4.060 5.188; H 0.939 -3.787 3.672; O -2.346 -4.772 -1.025; H -1.769 -5.551 -1.035; H -2.216 -4.365 -0.133; O -1.382 -2.755 -2.589; H -1.725 -3.528 -2.068; H -1.090 -3.122 -3.437; O 2.346 3.305 -0.906; H 2.294 2.359 -0.662; H 3.177 3.621 -0.519; O 3.864 -1.230 0.254; H 3.308 -2.032 0.166; H 3.238 -0.500 0.101; O 0.062 4.011 0.405; H 0.255 4.624 1.131; H 0.928 3.867 -0.056; O -2.951 -2.701 3.672; H -2.135 -2.175 3.867; H -2.973 -3.393 4.350"}], "notes_on_the_results": {"doubts": ["[MoF₄(H₂O)₂]: It has an imaginary wavenumber of 144i cm⁻¹, which was counted as real, so it may not be a minimum."]}, "run_times": ["a search by a learned potential (OrbMol-v2, with a cheap continuum), with single points and forces by B3LYP-D4 in C-PCM water in PySCF, 3 runs (13 to 14 atoms): 147 to 171 s each on 8 vCPUs (AMD EPYC, Intel Xeon).", "relaxation of the likeliest forms by B3LYP-D4 in C-PCM water, in PySCF, 4 runs (11 to 14 atoms): 186 to 543 s each on 8 vCPUs (AMD EPYC, Intel Xeon).", "a search by a learned potential (OrbMol-v2, with a cheap continuum), with single points by B3LYP-D4 in C-PCM water in PySCF (3 atoms): 18 s on 8 vCPUs (AMD EPYC).", "relaxation of the likeliest forms by B3LYP-D4 in C-PCM water, in PySCF (3 atoms): 17 s on 4 vCPUs (AMD EPYC).", "vibrations by B3LYP-D4 in C-PCM water, in PySCF, 3 runs (2 to 11 atoms): 5 to 389 s each on 4 vCPUs (AMD EPYC, Intel Xeon).", "def2-TZVPD single points in PySCF, in four functionals in SMD water, and in ωB97M-V also in C-PCM and a vacuum, 13 runs (2 to 14 atoms): 5 to 376 s each on 4 vCPUs (AMD EPYC).", "vibrations by B3LYP-D4 in C-PCM water, in PySCF, 4 runs (10 to 14 atoms): 101 to 230 s each on 16 vCPUs (AMD EPYC, Intel Xeon).", "a search of outer waters by a learned potential (OrbMol-v2, with a cheap continuum), 3 runs (46 to 50 atoms): 703 to 1,063 s each on 32 vCPUs (AMD EPYC).", "relaxation with outer waters by B3LYP-D4 in C-PCM water, in PySCF, 6 runs (46 to 50 atoms): 856 to 1,424 s each on 16 vCPUs (AMD EPYC, Intel Xeon).", "a search of outer waters by a learned potential (OrbMol-v2, with a cheap continuum), with a closed-shell stand-in for the centre, 3 runs (46 to 50 atoms): 1,222 to 1,341 s each on 32 vCPUs (AMD EPYC).", "def2-TZVPD single points in PySCF, in three functionals in SMD water, 2 runs (47 to 50 atoms): 1,180 to 1,649 s each on 16 vCPUs (AMD EPYC, Intel Xeon).", "vibrations with outer waters by B3LYP-D4 in C-PCM water, in PySCF, 2 runs (47 atoms): 1,678 to 2,581 s each on 32 vCPUs (Intel Xeon).", "relaxation by B3LYP-D4 in C-PCM water, in PySCF (2 atoms): 17 s on 4 vCPUs (AMD EPYC)."]}